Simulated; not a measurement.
{"formula": "MnIr6Al5", "space_group": "Cmmm", "property": "relaxed structure and formation energy", "method": {"name": "r²SCAN", "program": "our DFT code", "known_error": "On magnetic metals in our tests, it missed measured formation enthalpies by 0.08 eV per atom and volumes by 2% on average. Its competing phases and elements may have used any of our builds. Put on one zero, their energies agreed within 0.13 meV per atom in nine of ten, but about one magnetic run in fifty ended in another state."}, "notes": ["A learned potential took the relaxation's first steps, and DFT finished it. No distortion of lower symmetry was looked for, except any that an order of spins or orbitals brings, so the crystal may be unstable against one.", "The values with spin–orbit coupling rest on a further run, with no atom moved and the spins started along c. All the others leave it out. In our tests on six compounds, our DFT code and VASP differed by 0.01 eV per atom on average in the coupling's effect on the formation energy.", "The hull is built from a list of measured and predicted phases of these elements, in the same method. Most of those were relaxed by a learned potential and then loosely by DFT, which in a few left the potential's cell as it was.", "In our tests the cohesive energies of 22 transition metals missed by 0.4 eV per atom on average, and a compound carries its elements' errors in proportion.", "The states at the Fermi level are averaged over about 0.1 eV.", "A label such as Ir1 counts that element's sites, in the structure's order.", "The formation energy is relative to antiferromagnetic δ-Mn (lower in r²SCAN than its usual form), fcc Ir and fcc Al.", "Our list of phases has no other structure of this formula, so none was compared.", "r²SCAN can give a metal moments that are too large, or that the real one lacks, and can choose the wrong order."], "caution": "Some of these results are doubtful; see the notes after them.", "values": {"formation_energy_eV_per_atom": -0.961, "energy_above_hull_meV_per_atom": 0, "cohesive_energy_eV_per_atom": 6.29, "band_gap_eV": 0.0, "states_at_fermi_level_per_eV_per_atom": 0.14, "unenhanced_sommerfeld_coefficient_mJ_per_K2_per_mol_of_atoms": 0.32, "density_g_per_cm3": 13.75, "volume_Å3_per_atom": 13.52, "magnetic_order": "ferromagnetic", "kind_of_order_is_decided_in_this_method": false, "net_moment_μB_per_formula_unit": 4.57, "formation_energy_with_spin_orbit_eV_per_atom": -0.934, "band_gap_with_spin_orbit_eV": 0.0, "states_at_fermi_level_with_spin_orbit_per_eV_per_atom": 0.14, "dimensions_of_bonding": 3, "is_polar": false, "nearest_neighbours_Å": {"Ir–Al": 2.57, "Mn–Ir": 2.62}, "neighbours": {"Mn": "8 Ir at 2.62 Å and 6 Al (4 at 2.98 and 2 at 3.00 Å)", "Ir1": "6 Al (4 at 2.58 and 2 at 2.60 Å), 2 Mn at 2.62 Å and 6 Ir (1 at 2.94, 4 at 3.02 and 1 at 3.07 Å)", "Ir2": "7 Al at 2.57 to 2.62 Å, 1 Mn at 2.62 Å and 6 Ir (2 at 2.96, 1 at 2.99 and 3 at 3.02 Å)", "Al1": "8 Ir (4 at 2.58 and 4 at 2.62 Å), 4 Al at 3.00 Å and 2 Mn at 3.00 Å", "Al2": "8 Ir (6 at 2.60 and 2 at 2.61 Å), 2 Mn at 2.98 Å and 4 Al (2 at 3.00 and 2 at 3.04 Å)", "Al3": "8 Ir (2 at 2.57, 2 at 2.58 and 4 at 2.59 Å) and 6 Al at 3.00 Å"}, "lowest_mixture_of_other_formulas": [{"formula": "MnIr4Al3", "space_group": "I4/mmm", "share_of_atoms": 0.667, "formation_energy_eV_per_atom": -0.91, "structure_is_by_analogy": true}, {"formula": "IrAl", "space_group": "Pm-3m", "share_of_atoms": 0.333, "formation_energy_eV_per_atom": -1.037, "structure_is_from": "the Materials Project"}], "energy_above_that_mixture_meV_per_atom": -9}, "structure": {"cell": {"a": 4.243, "b": 12.729, "c": 6.007}, "sites": [["Mn", "2a", 0, 0, 0], ["Ir", "4l", 0, 0.5, 0.2553], ["Ir", "8n", 0, 0.1686, 0.2513], ["Al", "2d", 0, 0, 0.5], ["Al", "4i", 0, 0.3355, 0], ["Al", "4j", 0, 0.3332, 0.5]], "relaxed_in": "r²SCAN", "before_relaxation": {"source": "a calculated one from the Alexandria database", "space_group": "Cmmm", "cell": {"a": 4.281, "b": 12.84, "c": 6.034}, "sites": [["Mn", "2a", 0, 0, 0], ["Ir", "4l", 0, 0.5, 0.2543], ["Ir", "8n", 0, 0.1685, 0.2508], ["Al", "2d", 0, 0, 0.5], ["Al", "4i", 0, 0.3359, 0], ["Al", "4j", 0, 0.3334, 0.5]]}}, "notes_on_the_results": {"notes": ["The relaxed crystal is itself among the listed phases, one from Alexandria.", "The magnetic order is undecided, since the lowest states are too close to rank with confidence."]}, "run_times": {"relaxation_and_ground_state": ["The learned potential PET-OMat, first guess at the structure, which DFT may not use (12 atoms): 10 s on 4 vCPUs (AMD EPYC).", "Our DFT code, r²SCAN single point (12 atoms, 72 k-points, spin-polarised): 12 s on 4 vCPUs (AMD EPYC).", "Our DFT code, r²SCAN single point, 15 runs (spin-polarised): from 7 s (12 atoms, 270 k-points, light settings) to 75 s (48 atoms, 144 k-points) on 16 vCPUs (AMD EPYC), summing to 5.2 min.", "Our DFT code, r²SCAN relaxation, 3 runs (spin-polarised): from 13 s (12 atoms, 216 k-points, 5 steps) to 90 s (48 atoms, 144 k-points, 4 steps) on 16 vCPUs (AMD EPYC), summing to 2.1 min.", "Our DFT code, r²SCAN single point with band energies (12 atoms, 576 k-points, bands at 220 k-points, spin-polarised): 25 s on 16 vCPUs (AMD EPYC).", "Our DFT code, r²SCAN single point with density of states (12 atoms, 144 k-points, 1,152-point k-mesh for the density of states, spin-polarised): 22 s on 16 vCPUs (AMD EPYC).", "Our DFT code, r²SCAN+SOC single point with density of states (12 atoms, 144 k-points, 1,152-point k-mesh for the density of states): 39 s on 16 vCPUs (AMD EPYC).", "Together these used 2.4 vCPU-hours."]}}